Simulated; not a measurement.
{"formula": "Ca3LaTe4", "space_group": "I4/mmm", "property": "plasma frequency and Fermi velocity", "method": {"name": "r²SCAN+rVV10", "program": "The DFT code and BoltzTraP2 26.3.1", "known_error": "In our tests on 28 metals, its plasma frequencies missed the measured ones by 13% in the median and were mostly too high, most of all in the magnets Fe and FeSn, at 1.7 and 2.6 times the measured."}, "notes": ["BoltzTraP2 interpolated the bands from 89 irreducible k-points. The sums over the Fermi surface are at 300 K, without spin–orbit coupling. The plasma frequency is Drude's, unscreened. All electrons are taken to have one mean free path λ, which isn't calculated. Correlations that make electrons heavier are left out."], "values": {"plasma_frequency_eV": 2.96, "rms_fermi_velocity_1e5_m_per_s": 6.17, "resistivity_times_mean_free_path_1e-16_ohm_m2": 35.0, "lowest_plasma_frequency_eV": 2.67, "highest_plasma_frequency_eV": 3.09, "resistivity_times_mean_free_path_along_best_axis_1e-16_ohm_m2": 32.2, "resistivity_times_mean_free_path_along_worst_axis_1e-16_ohm_m2": 42.2}, "structure": {"cell": {"a": 6.372, "c": 12.751}, "sites": [["Ca", "2a", 0, 0, 0], ["Ca", "4d", 0, 0.5, 0.25], ["La", "2b", 0, 0, 0.5], ["Te", "4c", 0, 0.5, 0], ["Te", "4e", 0, 0, 0.2462]], "relaxed_in": "r²SCAN+rVV10", "starting_structure": "a calculated one from the Alexandria database"}, "ground_state": {"method": "r²SCAN+rVV10", "program": "dft", "energy_above_hull_meV_per_atom": 36, "magnetic_order": "none"}, "notes_on_the_results": {"notes": ["The plasma frequency is 3.09 eV in the ab plane and 2.67 along c, with a root mean square of 2.96. On their own k-mesh, these sums have 0.28 states per eV and atom at the Fermi level.", "The resistivity times λ is 32.2 × 10⁻¹⁶ Ω m² in the ab plane and 42.2 along c, with a harmonic mean of 35.0."]}, "run_times": {"this_property": ["r²SCAN+rVV10 single point with band energies (8 atoms, 200 k-points, bands at 38 k-points): 24 s on 4 vCPUs (Intel Xeon).", "r²SCAN+rVV10 single point with band energies, 2 runs (8 atoms, 200 k-points): 9 s (bands at 89 k-points) and 24 s (bands at 320 k-points) on 16 vCPUs (AMD EPYC).", "BoltzTraP2, band interpolation and Boltzmann transport, 2 runs (8 atoms, 4 bands): 4 s (38 irreducible k-points) and 4 s (89 irreducible k-points) on 4 vCPUs (AMD EPYC).", "Together these used 11 vCPU-minutes."]}}